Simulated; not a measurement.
{"series": "Knocking atoms off bare W(110), then modified (added F: 6 in the cell, or 7.1 per nm²), along the normal", "what_changes": "the kicked atoms", "about": "These values are gathered from the members' own records, and the series may have further members that aren't given here. A pair of members is compared in the methods that have both. The methods disagree on it if two put it in opposite orders, each by more than any stated margin, and it's otherwise too close to tell if one is within that margin. Signs are counted likewise. A percentage is null where the mean size is within the margin. Agreement between methods doesn't show that they're right.", "quantities": [{"quantity": "the least kick that takes it off, in eV", "methods_and_checks": ["Molecular dynamics in r²SCAN in VASP, on few k-points, with each threshold found to within 3%. Where surfaces are compared, each has one site, chosen for its few bonds to the host, and beside a foreign atom if any is. It needn't be the easiest site. A group's atoms all get the same velocity, and the threshold for a recoil of just one of them could be quite different. A sample was searched again in other functionals. Three thresholds in r²SCAN were checked against electron-beam damage. A threshold's largest part is the energy to free an atom, which was checked by 24 elements' cohesive energies, without zero-point or spin–orbit terms. In r²SCAN those are a mean of 0.36 eV (6%) off, and the differences between elements 0.51 eV (25%), of which 94% have the right sign. The three thresholds meet the marks that were set beforehand, but those differences miss theirs, of 20%, so a comparison between elemental solids is rough."], "members": [{"member": "F from atom 63, with 2 bonds to W", "r²SCAN": 5.34}, {"member": "W from atom 53, with 12 bonds to F and W", "note": "WF leaves. It probably has to squeeze past another atom.", "r²SCAN": 11.7}, {"member": "WF from atom 50, with 12 bonds to F and W", "note": "It probably has to squeeze past another atom.", "r²SCAN": 11.7}, {"member": "WF₂ from atom 50, with 13 bonds to W", "note": "Its own record lists doubts.", "r²SCAN": 11.8}]}, {"quantity": "the frozen removal energy, in eV", "methods_and_checks": ["In VASP, on few k-points. The energy to take the kicked atoms far away with every atom frozen, theirs and the slab's, as single points on the r²SCAN structure. The slab and the free atoms are each neutral, and each the lowest that a few starting spins led to. The other methods start from r²SCAN's electronic states, and only rVV10 has long-range dispersion. Nothing relaxes, so it's more than a desorption energy. It can't be measured."], "members": [{"member": "F from atom 63, with 2 bonds to W", "r²SCAN": 5.27, "r²SCAN+rVV10": 5.36, "PBEsol": 5.63, "RPBE": 4.88}, {"member": "W from atom 53, with 12 bonds to F and W", "r²SCAN": 9.7, "r²SCAN+rVV10": 10.12, "PBEsol": 11.01, "RPBE": 8.82}, {"member": "WF from atom 50, with 12 bonds to F and W", "r²SCAN": 9.78, "r²SCAN+rVV10": 10.28, "PBEsol": 10.97, "RPBE": 8.58}, {"member": "WF₂ from atom 50, with 13 bonds to W", "note": "Its own record lists doubts.", "r²SCAN": 12.58, "r²SCAN+rVV10": 13.13, "PBEsol": 13.46, "RPBE": 10.75}], "agreement": {"margin": 0.1, "all methods": {"on_each_member's_sign": {"agree": 4, "disagree": 0}, "on_each_pair's_order": {"agree": 5, "disagree": 1}}, "r²SCAN+rVV10 against r²SCAN": {"on_each_member's_sign": {"agree": 4, "disagree": 0}, "on_each_pair's_order": {"agree": 5, "disagree": 0, "too_close_to_tell": 1}, "mean_difference": 0.39, "mean_absolute_difference_as_percent_of_the_mean_size": 4.2, "mean_absolute_difference_in_changes_between_members_as_percent_of_their_mean_size": 6.6}, "PBEsol against r²SCAN": {"on_each_member's_sign": {"agree": 4, "disagree": 0}, "on_each_pair's_order": {"agree": 5, "disagree": 0, "too_close_to_tell": 1}, "mean_difference": 0.935, "mean_absolute_difference_as_percent_of_the_mean_size": 10.0, "mean_absolute_difference_in_changes_between_members_as_percent_of_their_mean_size": 14.4}, "RPBE against r²SCAN": {"on_each_member's_sign": {"agree": 4, "disagree": 0}, "on_each_pair's_order": {"agree": 5, "disagree": 0, "too_close_to_tell": 1}, "mean_difference": -1.07, "mean_absolute_difference_as_percent_of_the_mean_size": 11.5, "mean_absolute_difference_in_changes_between_members_as_percent_of_their_mean_size": 21.1}}}]}